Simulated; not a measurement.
{"series": "XPS lines: H beside N on the O site of amorphous In₃GaZn₂O₈ in a stack of amorphous HfO₂ on amorphous In₃GaZn₂O₈, by its depth at interface 1, amorphous In₃GaZn₂O₈ under amorphous HfO₂", "what_changes": "its depth, and with it the local bonds and strain, which differ from site to site. The atom with the hole differs too, as each member says", "about": "These values are gathered from the members' own records, and the series may have further members that aren't given here. A pair of members is compared in the methods that have both. The methods disagree on it if two put it in opposite orders, each by more than any stated margin, and it's otherwise too close to tell if one is within that margin. Signs are counted likewise. A percentage is null where the mean size is within the margin. Agreement between methods doesn't show that they're right.", "quantities": [{"quantity": "the added atom's N 1s binding energy from the valence edge of amorphous In₃GaZn₂O₈, in eV, with the defect in charge 0", "methods_and_checks": ["XPS binding energies by ΔSCF in VASP 6.6.1, with plane waves to 420 eV and PAW potentials, in the screened hybrid HSE06, the meta-GGA r²SCAN and the GGA PBEsol, each self-consistent. A binding energy is the total energy with one core electron taken from one atom, less the ground state's, with the atoms held. The valence electrons relax about the hole. The hole is spherical and has no spin, and the other core electrons are frozen, so there are no multiplets, spin–orbit splittings, satellites or widths. The structures were relaxed beforehand in our DFT code's HSE06. The runs have the one k-point (¼, ¼, ¼). The electron leaves the cell, and the hole's periodic images are removed by this study's own solution of Komsa and Pasquarello's model, with the layers' calculated optical permittivities. That leaves a lone hole at its nearest interface, with the thick layer on each side going on for ever, and with any layer of under 8.5 Å between them as it is. No layer has free carriers. The defect has the lowest form that a search found near its site, from starts that were built by rule or proposed by learned potentials. It's named as it was built, and its bonds show what it became. Only a few of the added and near atoms have a hole. Most near ones were picked for a bond to an added atom or for the largest change of their potential in our DFT code, so they aren't typical. Each charge has the spin that a search for lower electronic states found in our DFT code, and keeps it with the hole. Of the charges that stayed at the defect, those given are up to three that HSE06 has lowest as the Fermi level crosses the upper half of the gap of amorphous In₃GaZn₂O₈, with the one at its top, and the neutral one of a bare O vacancy. None under −4 was tried, and those over +4 only for some impurities and added protons. The defect's own images are removed by that model too, with static permittivities, and its cell is lined up with the clean stack at the far atoms. Each binding energy is calculated as a difference from the same line in a gas, and put on an absolute scale by the measured N 1s at 405.56 eV in NH₃ (as given in Huang, J. Chem. Theory Comput., 20, 7990, 2024). A shift uses no measured value. The valence edge of amorphous In₃GaZn₂O₈ is its bulk's, at the layer's middle in the clean stack, in each functional's own bands, and a crystal's includes spin–orbit coupling. Its distance from this cell's last filled level is our DFT code's, with r²SCAN's for PBEsol. A measurement from the Fermi level is higher by that level's height over the edge. Against measurements, this study's HSE06 values (r²SCAN's at metals) were off on average by 0.32 eV (28.4%) in 55 shifts of atoms at interfaces or defects (with the right sign in 50 of the 51 of 0.3 eV or more), 0.33 eV (12.1%) in 16 shifts between layers (with the right sign in 16 of the 16 of 0.3 eV or more) and 0.42 eV (42% of a typical shift of 1 eV) in 38 lines counted from another element's or from a metal's Fermi level. Our marks are 25% with nine right signs in ten for each of the first two groups, and 0.5 eV for the third. By those, the first misses. Without GeO₂'s values, whose miss led us to change Ge's PAW file, the first group was 0.29 eV (26.6%) off, and the first misses. 49 more measured values have no calculated one. A measured peak's assignment to a bonding is itself often inferred, and some were measured on another shell, as Ga's and Ge's 3d. As a test of the frozen core, HSE06's shifts between gas molecules were set against all-electron ΔSCF in PySCF: N 1s was, on average over 5 shifts, 0.07 eV (2%) off. Each value is one atom's, in one small model, and atoms of one bonding differ by a few tenths of an eV in a glass. The core is frozen but for the hole."], "members": [{"member": "N in place of O, with H (built at O257), 0.9 Å into the amorphous In₃GaZn₂O₈ from interface 1: N261, added, with bonds to one Ga, one H, one Hf and one Zn", "HSE06": 394.62, "r²SCAN": 395.42, "PBEsol": 395.81}, {"member": "N in place of O, with H (built at O114), 2.4 Å into the amorphous In₃GaZn₂O₈ from interface 1: N261, added, with bonds to three In, one H and one Zn", "HSE06": 394.72, "r²SCAN": 395.47, "PBEsol": 395.89}], "agreement": {"margin": 0.1, "all methods": {"on_each_member's_sign": {"agree": 2, "disagree": 0}, "on_each_pair's_order": {"agree": 0, "disagree": 0, "too_close_to_tell": 1}}, "r²SCAN against HSE06": {"on_each_member's_sign": {"agree": 2, "disagree": 0}, "on_each_pair's_order": {"agree": 0, "disagree": 0, "too_close_to_tell": 1}, "mean_difference": 0.775, "mean_absolute_difference_as_percent_of_the_mean_size": 0.2, "mean_absolute_difference_in_changes_between_members_as_percent_of_their_mean_size": 50.0}, "PBEsol against HSE06": {"on_each_member's_sign": {"agree": 2, "disagree": 0}, "on_each_pair's_order": {"agree": 0, "disagree": 0, "too_close_to_tell": 1}, "mean_difference": 1.18, "mean_absolute_difference_as_percent_of_the_mean_size": 0.3, "mean_absolute_difference_in_changes_between_members_as_percent_of_their_mean_size": 20.0}}}, {"quantity": "the change that the defect makes in an atom's O 1s binding energy, in eV, with the defect in charge 0", "methods_and_checks": ["XPS binding energies by ΔSCF in VASP 6.6.1, with plane waves to 420 eV and PAW potentials, in the screened hybrid HSE06, the meta-GGA r²SCAN and the GGA PBEsol, each self-consistent. A binding energy is the total energy with one core electron taken from one atom, less the ground state's, with the atoms held. The valence electrons relax about the hole. The hole is spherical and has no spin, and the other core electrons are frozen, so there are no multiplets, spin–orbit splittings, satellites or widths. The structures were relaxed beforehand in our DFT code's HSE06. The runs have the one k-point (¼, ¼, ¼). The electron leaves the cell, and the hole's periodic images are removed by this study's own solution of Komsa and Pasquarello's model, with the layers' calculated optical permittivities. That leaves a lone hole at its nearest interface, with the thick layer on each side going on for ever, and with any layer of under 8.5 Å between them as it is. No layer has free carriers. The defect has the lowest form that a search found near its site, from starts that were built by rule or proposed by learned potentials. It's named as it was built, and its bonds show what it became. Only a few of the added and near atoms have a hole. Most near ones were picked for a bond to an added atom or for the largest change of their potential in our DFT code, so they aren't typical. Each charge has the spin that a search for lower electronic states found in our DFT code, and keeps it with the hole. Of the charges that stayed at the defect, those given are up to three that HSE06 has lowest as the Fermi level crosses the upper half of the gap of amorphous In₃GaZn₂O₈, with the one at its top, and the neutral one of a bare O vacancy. None under −4 was tried, and those over +4 only for some impurities and added protons. The defect's own images are removed by that model too, with static permittivities, and its cell is lined up with the clean stack at the far atoms. Each binding energy is calculated as a difference from the same line in a gas, and put on an absolute scale by the measured O 1s at 539.9 eV in H₂O (as given in Huang, J. Chem. Theory Comput., 20, 7990, 2024). A shift uses no measured value. The valence edge of amorphous In₃GaZn₂O₈ is its bulk's, at the layer's middle in the clean stack, in each functional's own bands, and a crystal's includes spin–orbit coupling. Its distance from this cell's last filled level is our DFT code's, with r²SCAN's for PBEsol. A measurement from the Fermi level is higher by that level's height over the edge. Against measurements, this study's HSE06 values (r²SCAN's at metals) were off on average by 0.32 eV (28.4%) in 55 shifts of atoms at interfaces or defects (with the right sign in 50 of the 51 of 0.3 eV or more), 0.33 eV (12.1%) in 16 shifts between layers (with the right sign in 16 of the 16 of 0.3 eV or more) and 0.42 eV (42% of a typical shift of 1 eV) in 38 lines counted from another element's or from a metal's Fermi level. Our marks are 25% with nine right signs in ten for each of the first two groups, and 0.5 eV for the third. By those, the first misses. Without GeO₂'s values, whose miss led us to change Ge's PAW file, the first group was 0.29 eV (26.6%) off, and the first misses. 49 more measured values have no calculated one. A measured peak's assignment to a bonding is itself often inferred, and some were measured on another shell, as Ga's and Ge's 3d. Of the shifts in the first two groups, O's 12 were 0.50 eV (32.1%) off. As a test of the frozen core, HSE06's shifts between gas molecules were set against all-electron ΔSCF in PySCF: O 1s was, on average over 15 shifts, 0.02 eV (1%) off. Each value is one atom's, in one small model, and atoms of one bonding differ by a few tenths of an eV in a glass. The core is frozen but for the hole."], "members": [{"member": "N in place of O, with H (built at O257), 0.9 Å into the amorphous In₃GaZn₂O₈ from interface 1: O210, 2.5 Å from the defect's centre, with bonds to three Hf", "HSE06": -0.02, "r²SCAN": -0.03, "PBEsol": -0.01}, {"member": "N in place of O, with H (built at O114), 2.4 Å into the amorphous In₃GaZn₂O₈ from interface 1: O104, 2.9 Å from the defect's centre, with bonds to one Ga, one Hf and one In", "HSE06": 0.03, "r²SCAN": 0.03, "PBEsol": 0.04}], "agreement": {"margin": 0.1, "all methods": {"on_each_member's_sign": {"agree": 0, "disagree": 0, "too_close_to_tell": 2}, "on_each_pair's_order": {"agree": 0, "disagree": 0, "too_close_to_tell": 1}}, "r²SCAN against HSE06": {"on_each_member's_sign": {"agree": 0, "disagree": 0, "too_close_to_tell": 2}, "on_each_pair's_order": {"agree": 0, "disagree": 0, "too_close_to_tell": 1}, "mean_difference": -0.005, "mean_absolute_difference_as_percent_of_the_mean_size": null, "mean_absolute_difference_in_changes_between_members_as_percent_of_their_mean_size": null}, "PBEsol against HSE06": {"on_each_member's_sign": {"agree": 0, "disagree": 0, "too_close_to_tell": 2}, "on_each_pair's_order": {"agree": 0, "disagree": 0, "too_close_to_tell": 1}, "mean_difference": 0.01, "mean_absolute_difference_as_percent_of_the_mean_size": null, "mean_absolute_difference_in_changes_between_members_as_percent_of_their_mean_size": null}}}]}